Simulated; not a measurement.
{"formula": "TlSrI3", "space_group": "Cmcm", "property": "effective masses", "method": {"name": "r²SCAN+rVV10 without spin–orbit coupling or phonons, as the bare bands' conductivity masses, averaged over each edge's carriers at 300 K", "program": "The DFT code and BoltzTraP2 26.3.1", "known_error": "Without spin–orbit coupling, masses in compounds of Tl, Pb, Bi, Po or At can be far off, and in our tests on two lead chalcogenides were about four times the measured ones or more."}, "notes": ["A carrier's mass is the harmonic mean over directions.", "The distance to the next band is the least at one k-point, among the states within 0.1 eV of the edge.", "Spin–orbit coupling on its heavy atoms can change the masses markedly.", "Coordinates of k are in the reciprocal axes of the conventional cell.", "The remaining notes are on the crystal's structure and ground state.", "Without spin–orbit coupling, the gap in r²SCAN+rVV10 of a halide of Tl or Pb is typically about 10% too narrow.", "With spin–orbit coupling a gap in r²SCAN+rVV10 is usually too narrow, so it needn't be nearer the real one than the gap without."], "caution": "The crystal's structure or ground state is in some doubt; see the notes after the results.", "structure": {"cell": {"a": 4.698, "b": 15.104, "c": 11.87}, "sites": [["Tl", "4c", 0, 0.2494, 0.25], ["Sr", "4a", 0, 0, 0], ["I", "4c", 0, 0.9158, 0.25], ["I", "8f", 0, 0.3569, 0.5603]], "relaxed_in": "r²SCAN+rVV10", "starting_structure": "a calculated one, made by putting other elements into a structure from the Materials Project or the Crystallography Open Database and relaxing it with the learned potential PET-OMat"}, "values": {"electron_mass_mₑ": 0.56, "electron_masses_by_direction_mₑ": {"along a": 0.4, "along c": 0.68, "along b": 0.71}, "electron_density_of_states_mass_mₑ": 0.55, "effective_density_of_conduction_states_at_300_K_per_cm3": 1e+19, "conduction_bottom_at": "zone-boundary point k = (0, 1, 0)", "distance_to_the_next_conduction_band_eV": 0.42, "hole_mass_mₑ": 2.6, "hole_masses_by_direction_mₑ": {"along a": 2.0, "along b": 2.6, "along c": 4.0}, "hole_density_of_states_mass_mₑ": 5.3, "effective_density_of_valence_states_at_300_K_per_cm3": 3.1e+20, "valence_top_at": "near k = (0, 0.15, 0.41)", "distance_to_the_next_valence_band_eV": 0.0}, "ground_state": {"method": "r²SCAN+rVV10", "program": "dft", "energy_above_hull_meV_per_atom": 11, "magnetic_order": "none"}, "notes_on_the_results": {"notes": ["The remaining notes are on the crystal's structure and ground state.", "Learned potentials relaxed some other structures of this formula and put them higher, and DFT didn't calculate them, so one may still be lower."]}, "run_times": {"this_property": ["r²SCAN+rVV10 single point with band energies, 6 runs (10 atoms, 24 k-points): from 10 s (bands at 34 k-points) to 49 s (bands at 320 k-points) on 16 vCPUs (Intel Xeon), summing to 3.0 min.", "r²SCAN+rVV10 single point with band energies (10 atoms, 24 k-points, bands at 1 k-point): 12 s on 4 vCPUs (Intel Xeon).", "BoltzTraP2, band interpolation and Boltzmann transport (10 atoms, 8 bands, 519 irreducible k-points): 11 s on 4 vCPUs (Intel Xeon).", "Together these used 49 vCPU-minutes."]}}